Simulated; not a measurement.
{"formula": "BaGe(PO4)2", "space_group": "C2/m", "property": "point defect", "of": {"defect": "Al on Ge's site"}, "method": {"name": "r²SCAN supercell at one k-point, searched from several starting structures in PBEsol, relaxed in VASP, given its energies by single points in our DFT code, corrected for its size, and set against HSE06's band edges", "program": "VASP 6.6.1 for the supercells' structures, with our DFT code for their energies, our DFT code for the band edges and the permittivity, and pydefect 0.10.1 for the correction", "known_error": "Twenty-four acceptors' levels were 0.26 eV from measured ones on average, and mostly too deep, and localised holes were up to 0.8 eV too deep; formation energies were 0.5 eV off for Schottky and Frenkel pairs, nearly all in halides, and a like calculation of neutral oxygen vacancies was 0.8 eV off. All those tests but the oxygen vacancies' had VASP's energies for the supercells, and not our DFT code's. The cells weren't relaxed again in our DFT code, which would usually change the energies only slightly. A capture's relaxation and emission peak are more sensitive to that."}, "notes": ["Charges from +1 to −1 were calculated, in a supercell of 96 atoms whose images lie 10.6 Å apart. There, at one mean-value k-point, away from Γ, VASP relaxed eight defect structures with PBEsol, and then, with r²SCAN, the best at each charge that the defect held. A relaxation stops, often at its first step in the second functional, once it is predicted to gain under 4 meV more in the first or 8 meV in the second, and that gain is counted. One that runs out of steps may have up to 50 meV left. The size correction (after Kumagai and Oba) uses a static permittivity of 7.1 to 10.5 by axis.", "The remaining notes are on the crystal's structure and ground state.", "The gap in r²SCAN is typically 20 to 30% too narrow, by our tests."], "caution": "Some of these results are doubtful; see the notes after them.", "structure": {"cell": {"a": 7.978, "b": 5.091, "c": 7.735, "beta": 95.07}, "sites": [["Ba", "2a", 0, 0, 0], ["Ge", "2c", 0, 0, 0.5], ["P", "4i", 0.3694, 0, 0.696], ["O", "4i", 0.2291, 0, 0.5493], ["O", "4i", 0.3174, 0, 0.8794], ["O", "8j", 0.0189, 0.253, 0.3244]], "relaxed_in": "r²SCAN", "starting_structure": "a measured one from the Crystallography Open Database"}, "values": {"host_band_gap_eV": 6.54, "stable_charges": [0, -1], "further_charges_may_be_stable": true, "transition_levels": [{"charges": "0/-1", "above_valence_band_eV": 1.63, "below_conduction_band_eV": 4.91, "kind": "hole localised at the defect"}], "formation_energy_with_fermi_level_at_valence_band_top_eV": {"0": 0.94, "-1": 2.57}, "formation_energy_with_fermi_level_in_mid_gap_eV": -0.7, "growth_for_these_energies": {"favours_the_defect": "most", "chemical_potentials_from_elements_at_0_K_eV": {"Al": -6.89, "Ge": -3.32}, "in_equilibrium_with": ["O₂ gas at 1000 K and 1 bar", "solid Ba₂P₂O₇ from the Materials Project", "solid AlPO₄ from the Materials Project"]}, "unpaired_electrons": {"0": 1, "-1": 0}, "capture_of_a_carrier": {"charge_before": 0, "captures": "electron", "zero_phonon_line_eV": 4.91, "relaxation_energy_eV": 1.64, "mean_phonon_energy_meV": 90, "huang_rhys_factor": 18.1, "classical_barrier_to_nonradiative_capture_eV": 1.62, "emission_peak_if_radiative_eV": 3.26, "emission_width_at_300_K_eV": 0.94}}, "ground_state": {"method": "r²SCAN", "program": "our DFT code", "energy_above_hull_meV_per_atom": 0, "magnetic_order": "none"}, "notes_on_the_results": {"notes": ["Aligned by the mean electrostatic potential, HSE06's valence-band top lies 0.85 eV below r²SCAN's, and its conduction-band bottom 0.38 eV above r²SCAN's, whose gap is 5.31 eV with the supercell's settings. Unless it is said below, a deep level stays put while those edges move, so its depth changes by that edge's shift.", "The formation energies and levels are from single points in our DFT code with r²SCAN, at the same k-point, on the structures that VASP relaxed: the perfect cell's and the defect's at charges of +1, 0 and −1, and also as the trapped hole distorts it. The elements' energies are our DFT code's too, as the chemical potentials are. The structures, the spins, the orbitals that decide which states count and the relaxation that follows a capture are VASP's. So are r²SCAN's own gap and band edges above, and the energy by which the perfect crystal traps a carrier, which therefore compares only roughly with the energies here.", "At the level (0/−1) the hole is localised on a single O (one with 1 Al and 1 P neighbours). Its energy is taken from the orbital that it empties, in the distorted cell with that orbital filled, since r²SCAN would spread it out, and moves with the valence-band top from r²SCAN to HSE06. It isn't known whether the defect can turn positive, since no starting structure put a second hole into the first one's distortion.", "At a charge of −1, it has 6 O at 1.83 to 1.90 Å, where Ge had 6 O at 1.83 to 1.89 Å. At a charge of 0 the defect has the localised hole. 78% of its orbital is on one O. The O's bond to P, of 1.49 Å, lengthens by 0.12 Å, and its bond to Al, of 1.83 Å, lengthens by 0.21 Å.", "At a charge of 0 the defect can capture an electron from the conduction-band bottom, which frees 4.91 eV. The atoms then move, by 2.6 amu^½ Å in mass-weighted distance, and give 1.64 eV to phonons, so the emission peaks at 3.26 eV. Of that relaxation, 0.42 eV is the correction for the cell's size, mostly for the ions' polarisation beyond it. The motion and its forces are only those within the cell. By the forces that set off that motion, the phonons' mean energy is 90 meV, and so the Huang–Rhys factor is 18. That makes the band 0.91 eV wide at half its height in the cold, and 0.94 eV at 300 K. The two states' parabolas cross 1.6 eV up, which is the classical barrier to capture without light. Any error in HSE06's gap passes into these energies. Stiff modes rule the phonons' mean energy, so the Huang–Rhys factor is a lower bound. The electron is taken from its band's edge, though by this method it first traps itself in this crystal, by 1.20 eV, which would lower the zero-phonon line by as much. In our tests in GaN, this method's emission peaks were 0.15 to 0.9 eV too low.", "By this method a hole also traps itself in the perfect crystal, by 0.77 eV, so no more than the rest of its depth binds it to the defect.", "O₂ is taken as no richer than at 1000 K and 1 bar, and all else is at 0 K. With the Fermi level less than 3.97 eV below the conduction-band bottom its energy is below zero, so it would form until it had pushed the Fermi level back.", "Only the nearest neighbours are listed, so longer bonds may be left out. HSE06 often makes so wide a gap too narrow, by a few tenths of an eV or, in the widest, by over 2 eV, so levels may lie further from one edge or both than is given, and one just inside the true gap may be missed. The edges' error also passes into the formation energies of charged states, and of those with a shallow or localised carrier."]}, "run_times": {"this_property": ["Our DFT code, r²SCAN single point, 6 runs: from 8 s (12 atoms, 64 k-points) to 64 s (96 atoms, 1 k-point, spin-polarised) on 4 vCPUs, summing to 3.5 min.", "Our DFT code, HSE06 single point with band energies (12 atoms, 36 k-points, bands at 2 k-points): 40 s on 16 vCPUs (AMD EPYC).", "Our DFT code, r²SCAN single point with band energies, 2 runs (12 atoms, 147 k-points): 11 s (bands at 4 k-points) and 23 s (bands at 18 k-points) on 4 vCPUs.", "Our DFT code, r²SCAN DFPT Γ-point phonons, permittivity and Born charges with their ground state (12 atoms, 64 k-points, further k-points of its own for the field's response): 19 s on 16 vCPUs (AMD EPYC).", "pydefect, finite-size charge corrections, 17 runs: 2 to 5 s each on 4 vCPUs, summing to 47 s.", "Its runs, timed or not, include those on the perfect crystal, and any on an element, but not those behind its hull of competing phases."]}}